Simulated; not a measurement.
{"material": "amorphous Sn₆₆Ga₃₄ oxide", "family": "amorphous oxide semiconductors", "design": {"base": "Sn", "second": "Ga", "second_percent": 34, "third": null, "third_percent": 0, "fourth": null, "fourth_percent": 0}, "nominal_atomic_percent": {"Ga": 12.01, "O": 64.66, "Sn": 23.32}, "method": "One cell of this glass, which learned potentials quenched from the melt and DFT then relaxed. One cell's values scatter about the glass's. Springs kept the hot anions from pairing. So fast a quench leaves more disorder than a real glass has, and the composition may really crystallise or unmix. VASP then calculated the cells in r²SCAN+rVV10 at one k-point, without spin. A cell counts as relaxed if no force is over 0.15 eV/Å. A learned potential proposes how the ions follow a strain or a field, and directions in which it slides are pinned. That can leave one cell's modulus a fifth too high. The moduli are Voigt's averages, an upper bound. Neighbours are counted within 1.32 times the cation's usual distance to its three nearest anions, and their means are over the cations. The mean bond length averages each kind of bond's median. The formation energy is from the elements' crystals and molecules, whose runs had their own cutoff and k-meshes, with no correction. The electrons' responses are plain r²SCAN's. The spectrum is of independent electrons on a finer mesh, with the empty bands raised by HSE06's shift. Tauc's line is fitted where α is 30,000 to 200,000 per cm, and no gap is given where it ends well below the cells' lowest transitions. The index is at 633 nm, from ε∞ in a finite field, with that spectrum's dispersion.", "check_against_measurements": {"summary": "Against measurements on dense films and bulk glasses of oxides and oxynitrides, this method's mean error, and its root-mean-square error in a change, were: density 1% low and 5% (45 cases); Young's modulus 18% low and 21% (29 cases); index 1% high and 3% (34 cases); dielectric constant κ 3% low and 37% (76 cases); Tauc gap 13% low and 23% (31 cases, and 1 with no value). Over amorphous materials of all sorts, they were 1% high and 2% for 50 bond lengths, and 1% high and 13% for 53 coordination numbers. No formation energy or thermal conductivity was compared.", "properties": {"density": {"bar": "met", "least_change_taken_as_resolved": "12%"}, "Young's modulus": {"bar": "missed, with an error in a change of 21% (23% among films), against a bar of 11% and 64% for predicting no change", "least_change_taken_as_resolved": "26%"}, "refractive index": {"bar": "missed, with an error in a change of 4.1% among films, against a bar of 3.5% and 19% for predicting no change", "least_change_taken_as_resolved": "7%"}, "dielectric constant κ": {"bar": "missed, with an error in a change of 37% (45% among films), against a bar of 15% and 90% for predicting no change", "least_change_taken_as_resolved": "57%"}, "mean bond length": {"bar": "missed, with an error in a change of 2.7% among films, against a bar of 2% and 22% for predicting no change", "least_change_taken_as_resolved": "4%"}, "mean coordination number": {"bar": "missed, with an error in a change of 13% (15% among films), against a bar of 10% and 69% for predicting no change", "least_change_taken_as_resolved": "17%"}}}, "atoms_in_the_cell": {"Ga": 12, "O": 64, "Sn": 23}, "density_g_per_cm3": 6.125, "youngs_modulus_gpa": 124.195, "mean_coordination": 5.486, "mean_bond_length_angstrom": 2.025, "formation_energy_ev_per_atom": -1.817, "bulk_modulus_gpa": 119.651, "shear_modulus_gpa": 46.795, "failures": [], "structure_from_the_learned_potential": {"cubic_cell_side_angstrom": 10.761, "positions_angstrom": {"Ga": [[0.705, 7.267, 6.48], [6.838, 6.637, 0.043], [5.5, 8.242, 4.655], [4.433, 0.57, 1.721], [7.899, 0.538, 8.451], [8.001, 5.095, 2.68], [5.501, 0.279, 6.277], [7.062, 2.673, 0.831], [0.474, 10.707, 7.984], [2.846, 9.123, 6.127], [10.542, 5.666, 8.788], [2.37, 2.874, 2.674]], "O": [[2.205, 7.966, 7.515], [8.119, 4.005, 10.619], [6.335, 1.351, 2.037], [3.423, 8.696, 10.483], [5.061, 0.2, 10.74], [4.33, 5.16, 7.731], [1.051, 0.035, 9.776], [9.215, 4.763, 7.921], [3.307, 4.711, 2.66], [6.651, 3.91, 2.44], [2.421, 8.337, 2.112], [0.002, 0.872, 6.378], [4.664, 9.388, 5.793], [7.386, 0.241, 6.623], [7.112, 1.723, 9.755], [7.798, 7.499, 6.817], [0.237, 8.213, 0.103], [1.303, 5.464, 7.711], [2.826, 5.795, 10.289], [2.78, 5.083, 5.595], [10.417, 8.645, 5.473], [5.112, 9.712, 2.49], [8.49, 10.116, 1.622], [5.279, 6.664, 5.601], [8.579, 2.194, 7.715], [5.178, 6.113, 0.996], [2.447, 3.328, 0.861], [10.484, 5.86, 5.572], [6.008, 8.32, 0.259], [10.598, 5.469, 10.593], [5.658, 2.815, 7.889], [7.229, 8.698, 4.154], [10.391, 7.405, 8.051], [4.03, 1.985, 2.886], [3.179, 2.309, 9.154], [8.784, 2.241, 1.501], [2.173, 10.247, 4.6], [9.515, 10.201, 8.362], [2.053, 7.671, 5.037], [7.842, 6.618, 1.657], [10.139, 7.661, 3.027], [4.966, 0.074, 8.125], [7.675, 2.925, 4.892], [4.656, 7.262, 3.332], [4.823, 7.67, 8.342], [7.166, 9.578, 8.942], [10.064, 3.267, 5.523], [6.594, 5.612, 9.235], [9.777, 4.924, 2.186], [2.659, 0.477, 1.016], [1.646, 2.73, 4.355], [4.065, 1.53, 5.94], [5.303, 3.204, 0.122], [6.949, 4.659, 6.835], [6.086, 0.629, 4.455], [0.546, 2.138, 1.767], [5.0, 3.896, 4.955], [0.536, 10.115, 2.245], [8.53, 7.28, 10.119], [8.014, 5.861, 4.407], [0.127, 2.773, 9.83], [2.155, 10.539, 7.196], [8.935, 0.465, 4.005], [2.043, 2.868, 6.918]], "Sn": [[3.033, 6.465, 8.495], [9.798, 6.962, 1.038], [8.668, 4.617, 5.882], [3.954, 4.608, 0.646], [1.026, 4.232, 5.84], [4.377, 7.995, 1.466], [8.879, 7.66, 4.714], [8.858, 1.472, 5.776], [4.104, 5.578, 4.26], [5.022, 1.705, 9.432], [9.863, 0.724, 2.218], [10.053, 3.618, 0.65], [1.756, 1.836, 10.453], [1.984, 1.185, 5.684], [6.08, 6.358, 7.415], [8.706, 8.366, 8.475], [5.912, 2.531, 3.786], [1.666, 9.481, 0.529], [7.538, 3.722, 8.671], [1.065, 8.774, 3.657], [5.203, 9.336, 9.473], [4.049, 3.409, 6.781], [7.086, 10.398, 2.961]]}}, "structure_relaxed_by_dft": {"cubic_cell_side_angstrom": 10.757, "positions_angstrom": {"Ga": [[0.715, 7.263, 6.477], [6.838, 6.625, 0.044], [5.508, 8.235, 4.638], [4.434, 0.57, 1.727], [7.905, 0.538, 8.456], [7.99, 5.084, 2.684], [5.507, 0.274, 6.271], [7.053, 2.672, 0.83], [0.476, 10.709, 7.973], [2.856, 9.116, 6.118], [10.535, 5.666, 8.799], [2.351, 2.871, 2.671]], "O": [[2.211, 7.966, 7.513], [8.115, 4.018, 10.62], [6.331, 1.341, 2.033], [3.418, 8.698, 10.466], [5.06, 0.198, 10.733], [4.315, 5.16, 7.729], [1.046, 0.043, 9.772], [9.2, 4.776, 7.92], [3.288, 4.71, 2.663], [6.628, 3.905, 2.435], [2.422, 8.328, 2.103], [0.001, 0.869, 6.366], [4.673, 9.377, 5.788], [7.394, 0.241, 6.624], [7.112, 1.723, 9.757], [7.803, 7.492, 6.801], [0.244, 8.213, 0.094], [1.306, 5.457, 7.719], [2.834, 5.823, 10.309], [2.753, 5.091, 5.586], [10.423, 8.655, 5.467], [5.113, 9.696, 2.491], [8.507, 10.087, 1.63], [5.277, 6.658, 5.596], [8.586, 2.205, 7.717], [5.182, 6.101, 0.999], [2.44, 3.333, 0.847], [10.469, 5.864, 5.563], [6.009, 8.316, 0.26], [10.606, 5.47, 10.612], [5.659, 2.818, 7.892], [7.245, 8.694, 4.146], [10.393, 7.408, 8.05], [4.021, 1.991, 2.891], [3.179, 2.303, 9.134], [8.785, 2.219, 1.476], [2.173, 10.248, 4.586], [9.516, 10.195, 8.37], [2.067, 7.657, 5.019], [7.843, 6.619, 1.663], [10.147, 7.653, 3.026], [4.969, 0.075, 8.12], [7.661, 2.925, 4.89], [4.65, 7.252, 3.321], [4.82, 7.666, 8.344], [7.162, 9.564, 8.936], [10.052, 3.275, 5.52], [6.586, 5.607, 9.228], [9.775, 4.903, 2.211], [2.66, 0.484, 1.009], [1.629, 2.729, 4.361], [4.067, 1.531, 5.932], [5.286, 3.193, 0.126], [6.935, 4.655, 6.83], [6.091, 0.626, 4.451], [0.549, 2.148, 1.791], [4.98, 3.896, 4.957], [0.541, 10.114, 2.24], [8.536, 7.273, 10.108], [8.008, 5.863, 4.407], [0.118, 2.771, 9.835], [2.163, 10.538, 7.193], [8.942, 0.478, 4.005], [2.037, 2.864, 6.923]], "Sn": [[3.03, 6.47, 8.505], [9.794, 6.974, 1.038], [8.652, 4.62, 5.883], [3.948, 4.608, 0.659], [1.016, 4.226, 5.855], [4.377, 7.984, 1.458], [8.891, 7.651, 4.716], [8.857, 1.482, 5.778], [4.087, 5.581, 4.263], [5.02, 1.702, 9.426], [9.863, 0.723, 2.223], [10.049, 3.62, 0.665], [1.759, 1.842, 10.437], [1.989, 1.185, 5.679], [6.072, 6.356, 7.411], [8.703, 8.361, 8.464], [5.899, 2.529, 3.791], [1.671, 9.485, 0.523], [7.535, 3.728, 8.671], [1.079, 8.77, 3.648], [5.204, 9.335, 9.47], [4.044, 3.402, 6.788], [7.086, 10.389, 2.951]]}}, "run_times": ["melt and quench on the learned potential PET-MAD-S 1.6 (with VASP's single points, to correct its pressure), 6 runs (99 to 102 atoms): 2,011 to 4,445 s each on 16 vCPUs (AMD EPYC, Intel Xeon).", "r²SCAN+rVV10 relaxation in VASP, 6 runs (99 to 102 atoms): 732 to 3,138 s each on 16 vCPUs (AMD EPYC).", "r²SCAN response to a field in VASP, 4 runs (99 to 102 atoms): 1,811 to 3,723 s each on 16 vCPUs (AMD EPYC).", "r²SCAN+rVV10 force constants in VASP, 4 runs (99 to 102 atoms): 1,246 to 1,964 s each on 16 vCPUs (AMD EPYC, Intel Xeon).", "r²SCAN+rVV10 elastic constants in VASP, 6 runs (99 to 102 atoms): 1,924 to 2,998 s each on 16 vCPUs (AMD EPYC, Intel Xeon).", "HSE06 levels in VASP, 4 runs (99 to 102 atoms): 252 to 374 s each on 16 vCPUs (AMD EPYC, Intel Xeon).", "r²SCAN optical spectrum in VASP, 4 runs (99 to 102 atoms): 1,133 to 3,014 s each on 16 vCPUs (AMD EPYC, Intel Xeon)."]}